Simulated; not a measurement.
{"formula": "TlScSe2", "space_group": "P6_3/mmc", "property": "electric field gradients and quadrupole couplings", "method": {"name": "r²SCAN+rVV10", "program": "dft", "known_error": "In our tests on 74 crystals, 83 quadrupole couplings of various elements lay typically 10% from the measured ones, and within 25% four times in five, though small ones can be far off."}, "notes": ["The gradients are for atoms at rest. Vzz is the tensor's principal value of largest size. A coupling is the size of eQVzz/h, for the isotope's tabulated quadrupole moment Q (Stone, IAEA, INDC(NDS)-0833, 2021).", "Spin–orbit coupling is left out, which can move the gradients at and beside Tl. In our tests it moved some heavy elements' by next to nothing, and Bi's in Bi₂Se₃ by over half.", "We haven't compared a gradient at Tl with measurement, so the known error doesn't cover it.", "The remaining notes are on the crystal's structure and ground state.", "Without spin–orbit coupling, a narrow gap in r²SCAN+rVV10 of a compound of Sb, Te, Hg or Tl can be too wide as well as too narrow.", "With spin–orbit coupling a gap in r²SCAN+rVV10 is usually too narrow, so it needn't be nearer the real one than the gap without."], "structure": {"cell": {"a": 3.918, "c": 15.387}, "sites": [["Tl", "2c", "1/3", "2/3", 0.25], ["Sc", "2a", 0, 0, 0], ["Se", "4f", "1/3", "2/3", 0.598]], "relaxed_in": "r²SCAN+rVV10", "starting_structure": "a calculated one from the Alexandria database"}, "values": {"sites": {"Tl": {"Vzz_1e21_V_per_m2": -9.05, "asymmetry": 0.0}, "Sc": {"Vzz_1e21_V_per_m2": -0.051, "asymmetry": 0.0, "Vzz_axis": "along c", "isotope": "45Sc", "quadrupole_coupling_size_MHz": 0.273, "highest_NQR_line_MHz": 0.059}, "Se": {"Vzz_1e21_V_per_m2": 2.82, "asymmetry": 0.0}}}, "ground_state": {"method": "r²SCAN+rVV10", "program": "dft", "energy_above_hull_meV_per_atom": 0, "magnetic_order": "none"}, "run_times": {"this_property": ["r²SCAN+rVV10 single point with electric field gradients (8 atoms, 300 k-points): 19 s on 4 vCPUs (Intel Xeon)."]}}